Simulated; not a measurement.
{"step": "cyclo[C(CHC)CH(O)CCHCHCH]* → cyclo[C(CHC)CCHCHCCH(O)]* + H*", "face": "Ru(10-15)", "about": "Part of a network of reactions for the thermal atomic layer deposition of Ru on itself. The slab was cut from the crystal at rev-vdW-DF2's lattice (a = 2.711, c = 4.276 Å), and is 7.2 Å thick, with its lowest 50% of atoms held. It has narrow (0001) terraces, between steps of both close-packed sorts. In rev-vdW-DF2's tests of this slab with Cl, CO and an adatom, a finer k-mesh than the energies' moved an energy of adsorption by up to 0.01 eV (0.6%), a wider cell (where the site was the same) by 0.01 eV (0.6%), and more held layers by 0.13 eV (7.0%), where the percentages are of those energies' mean size.", "method": "Plane-wave PAW DFT in our DFT code. rev-vdW-DF2 made the structures and vibrations, from starts that learned potentials proposed, and r²SCAN+rVV10, optB88-vdW and RPBE are single points on those structures. optB88-vdW is close kin to rev-vdW-DF2, so their agreement shows little, and RPBE has no dispersion, so it binds large fragments too weakly. A star marks what is adsorbed. Each fragment is alone in its cell on a clean face, where a film that grows is crowded and rough. Energies are electronic, with no zero-point energy unless they say so. The slab is Ru80, with its lowest 40 atoms held, in a cell of 1.35 nm² by 22.5 Å, with a dipole correction. Its k-mesh is 2×2 shifted for structures and 3×3 for energies, which are extrapolated from a Gaussian smearing of 0.2 eV. Each energy had a search for lower electronic states. rev-vdW-DF2's also tested for a magnet, and the other methods have spin only where it found one. Wavenumbers are with the slab held still, so by the reduced mass the stretch of a bond to one of its atoms is too low, by up to about half where that atom is much the lighter. Reactants and products are each at their lowest found, and apart, from runs that aren't among those timed here. Atoms count as bonded within 1.22 times the sum of their covalent radii plus 0.1 Å, and hollows of different stacking aren't told apart.", "search": "The learned potential PET-MAD began 18 scans and 40 guesses with the bonds half made, and refined the lowest, which it also tried at 24 other places. Another learned potential climbed from 32 copies of the lowest tops. DFT tried 2 of the lowest paths, and a lower one may exist. Moves between sites and conformers are taken to be faster than the step. One calculator jumped between all these structures, which is the likely cause of any warning on its trajectory's energy.", "known_errors": ["Against 15 barriers of small molecules on Ru, Rh, Ir and NiAl, derived from measurements (three are those of functionals that match molecular beams, one of them RPBE), the mean absolute error was 0.41 eV (46% of the mean size) in rev-vdW-DF2, 0.50 (55%) in r²SCAN+rVV10, 0.35 (39%) in optB88-vdW and 0.16 (18%) in RPBE. On average rev-vdW-DF2 put the 7 from the gas 0.56 eV (77%) too low, the 5 splittings on the surface 0.29 eV (31%) too low and the 3 recombinations 0.28 eV (22%) too high. In rev-vdW-DF2, 29 differences between them of over 0.2 eV (0.87 on average) were 58% off, and 86% had the right sign. So rev-vdW-DF2 missed our pass mark (0.2 eV and 25%, with differences under 50% off and 85% right in sign). RPBE met it. Trends between faces are barely tested. No measured case had a halogen, a precursor or a large ligand, or was on Mo or a silicide.", "A random 162 steps were searched again on PET-MAD alone, about three times as hard and from another seed. In rev-vdW-DF2 its top was over 0.1 eV lower (about 14% of a typical barrier) in 24, and that much higher in 11. Only 10 of the lower ones were converged saddles that lead to the products, and those were at most 0.5 eV lower.", "As a test of the program alone, VASP made r²SCAN+rVV10 single points on the same structures for 1099 steps of smaller fragments without spin. Its barriers differed from our DFT code's by a mean 0.004 eV (0.6% of their mean size), and by at most 0.03."], "outcome": "The top is a saddle that was converged on DFT's forces, with a negative curvature along its mode. DFT relaxations from its two sides gave the structures before and after it. Those could stop at 0.05 eV/Å, so either may be a shelf and no true minimum.", "top_above_the_reactants_eV": {"rev-vdW-DF2": 0.72, "r²SCAN+rVV10": 0.76, "optB88-vdW": 0.81, "RPBE": 0.77, "range": "0.09 eV, 12% of their mean size (0.09 eV without RPBE)"}, "reaction_energy_eV": {"rev-vdW-DF2": 0.11, "r²SCAN+rVV10": 0.08, "optB88-vdW": 0.16, "RPBE": 0.13, "range": "0.08 eV, 67% of their mean size (0.08 eV without RPBE)", "signs": "agree"}, "rates": {"about": "By transition-state theory, at kT/h over the highest in free energy of the top and the two sides, with no tunnelling, diffusion or count of equivalent paths. Where two fragments meet, a constant is per site, and is to be multiplied by both coverages. The adsorbate's atoms vibrate harmonically on a rigid slab, with imaginary modes and those under 50 cm⁻¹ raised to that, which understates the entropy of what is loosely bound.", "°C": [200, 300, 400], "forward": {"rev-vdW-DF2_zero_point_change_to_the_top_eV": -0.16, "rev-vdW-DF2_prefactor_over_the_top_at_300_°C_per_s": "7.7e+12", "log10_rate_constant_per_s": {"rev-vdW-DF2": [6.9, 8.0, 8.8], "r²SCAN+rVV10": [6.5, 7.7, 8.5], "optB88-vdW": [6.0, 7.2, 8.1], "RPBE": [6.4, 7.6, 8.4], "range": [0.9, 0.8, 0.7], "range_without_RPBE": [0.9, 0.8, 0.7]}}, "backward": {"rev-vdW-DF2_zero_point_change_to_the_top_eV": -0.02, "rev-vdW-DF2_prefactor_over_the_top_at_300_°C_per_s": "6.4e+12", "log10_rate_constant_per_s": {"rev-vdW-DF2": [6.5, 7.7, 8.5], "r²SCAN+rVV10": [5.8, 7.1, 7.9], "optB88-vdW": [6.1, 7.3, 8.2], "RPBE": [6.2, 7.4, 8.2], "range": [0.7, 0.6, 0.6], "range_without_RPBE": [0.7, 0.6, 0.6]}}}, "in_rev-vdW-DF2": {"apart": {"cyclo[C(CHC)CH(O)CCHCHCH]*": "C to 3 Ru; C to 1 Ru (×5); C to 2 Ru; O to 2 Ru", "cyclo[C(CHC)CCHCHCCH(O)]*": "C to 3 Ru; C to 1 Ru (×4); C to 2 Ru (×2); O to 2 Ru", "H*": "H to 2 Ru"}, "along_the_path": {"before": {"eV_against_the_top_on_the_structures_mesh": -0.73, "parting_C5–H6_Å": 1.11, "bonded": "C to 3 Ru; C to 1 Ru (×5); C to 2 Ru; O to 2 Ru"}, "top": {"eV_against_the_top_on_the_structures_mesh": 0.0, "parting_C5–H6_Å": 1.6, "bonded": "C to 3 Ru; C to 1 Ru (×4); C to 2 Ru (×2); H to 1 Ru; O to 2 Ru"}, "after": {"eV_against_the_top_on_the_structures_mesh": -0.4, "parting_C5–H6_Å": 2.65, "bonded": "C to 3 Ru; C to 1 Ru (×4); C to 2 Ru (×2); H to 2 Ru; O to 2 Ru"}}, "at_the_top": {"bonds_to_the_slab_Å": {"C1–Ru(s)": [1.97, 2.12, 2.13], "C2–Ru(s)": [2.33], "C4–Ru(s)": [2.21], "C5–Ru(s)": [2.17, 2.21], "H6–Ru(s)": [1.77], "C7–Ru(s)": [2.21], "C9–Ru(s)": [2.42], "C11–Ru(s)": [2.11, 2.14], "O14–Ru(s)": [2.03, 2.17]}, "own_bonds_Å": {"C1–C2": 1.41, "C2–C4": 1.5, "C4–C5": 1.45, "C5–C7": 1.48, "C7–C9": 1.43, "C9–C11": 1.46, "C4–C12": 1.56, "C11–C12": 1.53, "C12–O14": 1.43}, "bader_charge_e": -1.75, "bader_charges_e": {"C1": -0.48, "C2": -0.07, "C4": -0.1, "C5": -0.24, "C7": -0.11, "C9": -0.1, "C11": -0.3, "C12": 0.5, "O14": -0.99}, "work_function_eV": {"clean": 4.87, "with_it": 4.6}, "d_band_centre_of_the_bonded_atoms_when_clean_eV": -1.44, "largest_move_of_a_slab_atom_Å": 0.18, "wavenumbers_cm-1": "991i 165 215 252 285 295 352 395 407 415 432 490 516 533 553 568 592 679 725 733 753 781 807 840 948 954 982 1035 1055 1152 1171 1184 1233 1257 1287 1307 1329 1424 2842 2997 3016 3046", "structure_Å": "C1 0.00 0.00 1.10; C2 1.20 0.66 1.44; H3 2.02 0.15 1.95; C4 1.39 2.14 1.27; C5 0.41 3.20 1.21; H6 -0.98 2.40 1.31; C7 0.83 4.60 1.41; H8 0.28 5.23 2.11; C9 2.18 4.95 1.05; H10 2.51 5.97 1.27; C11 3.15 3.94 0.68; C12 2.88 2.58 1.33; H13 3.24 2.59 2.39; O14 3.60 1.54 0.67; Ru(s) 1.07 -0.14 -0.73; Ru(s) -1.32 0.89 -0.06; Ru(s) -0.80 -1.71 0.11; Ru(s) 0.76 2.51 -0.82; Ru(s) -1.46 3.58 0.07; Ru(s) 0.50 5.26 -0.67; Ru(s) 2.81 4.11 -1.43; Ru(s) 5.05 4.37 -0.13; Ru(s) 3.12 1.40 -1.45; Ru(s) 5.45 1.68 -0.15"}}, "run_times": ["a search for a fragment's poses with the learned potential PET-MAD (94 atoms): 1,355 s on 16 vCPUs (Intel Xeon).", "a search for a step's saddles with the learned potential PET-MAD (94 atoms): 803 s on 16 vCPUs (AMD EPYC).", "rev-vdW-DF2 search for a saddle and its ends in our DFT code, with the learned potential PET-MAD choosing the steps (94 atoms): 740 s on 16 vCPUs (AMD EPYC).", "rev-vdW-DF2 relaxation of a slab in our DFT code (80 atoms): 45 s on 16 vCPUs (AMD EPYC).", "rev-vdW-DF2 single point on a slab in our DFT code, with a search for lower electronic states, 3 runs (80 to 94 atoms): 29 to 635 s each on 16 vCPUs (AMD EPYC, Intel Xeon).", "r²SCAN+rVV10 single point on a slab in our DFT code, with a search for lower electronic states, 2 runs (80 to 94 atoms): 156 to 217 s each on 16 vCPUs (AMD EPYC).", "optB88-vdW single point on a slab in our DFT code, with a search for lower electronic states, 2 runs (80 to 94 atoms): 54 to 185 s each on 16 vCPUs (AMD EPYC, Intel Xeon).", "RPBE single point on a slab in our DFT code, with a search for lower electronic states, 2 runs (80 to 94 atoms): 37 to 124 s each on 16 vCPUs (AMD EPYC, Intel Xeon).", "searches for saddles and their ends with a learned potential, and not DFT (94 atoms): 14 s on one shared H100.", "rev-vdW-DF2 force constants of an adsorbate by finite differences in our DFT code, 3 runs (94 atoms): 807 to 903 s each on 16 vCPUs (AMD EPYC, Intel Xeon)."]}